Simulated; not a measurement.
{"formula": "Ba3Te2O9", "space_group": "P6_3/mmc", "property": "point defect", "of": {"defect": "Tb on Ba's site", "site": ["Ba", "2c", "1/3", "2/3", 0.25]}, "method": {"name": "r²SCAN supercell at one k-point, searched from several starting structures in PBEsol, relaxed in VASP, given its energies by single points in our DFT code, corrected for its size, and set against HSE06's band edges, with the 4f electrons of Tb held in the core, as many as Tb³⁺ has", "program": "VASP 6.6.1 for the supercells' structures, with our DFT code for their energies, our DFT code for the band edges and the permittivity, and pydefect 0.10.1 for the correction", "known_error": "This sort of defect wasn't checked systematically, but donors' levels deeper than 0.1 eV were 0.4 eV from measured ones on average, and anion vacancies' 0.6 eV; any level at which the 4f shell of Tb gains or loses an electron is missing, and so is any charge that needs one; formation energies were 0.5 eV off for Schottky and Frenkel pairs, nearly all in halides, and a like calculation of neutral oxygen vacancies was 0.8 eV off. All those tests but the oxygen vacancies' had VASP's energies for the supercells, and not our DFT code's. The cells weren't relaxed again in our DFT code, which would usually change the energies only slightly."}, "notes": ["The 4f electrons of Tb are held in the core, so any band edge, level or trapping that they would bring is left out.", "Places off the site weren't searched at a charge of +1, and so small an ion may lie lower at one. Only the nearest neighbours are listed, so longer bonds may be left out. HSE06 often makes so wide a gap too narrow, by a few tenths of an eV or, in the widest, by over 2 eV, so levels may lie further from one edge or both than is given, and one just inside the true gap may be missed. The edges' error also passes into the formation energies of charged states, and of those with a shallow or localised carrier.", "The remaining notes are on the crystal's structure and ground state.", "The gap in r²SCAN is typically 20 to 30% too narrow, by our tests."], "caution": "Some of these results are doubtful; see the notes after them.", "structure": {"cell": {"a": 5.88, "c": 14.359}, "sites": [["Ba", "2c", "1/3", "2/3", 0.25], ["Ba", "4f", "1/3", "2/3", 0.5608], ["Te", "4e", 0, 0, 0.1495], ["O", "6h", 0.8572, 0.7144, 0.25], ["O", "12k", 0.1634, 0.3268, 0.0911]], "relaxed_in": "r²SCAN", "starting_structure": "a measured one from the Crystallography Open Database"}, "values": {"host_band_gap_eV": 4.49, "stable_charges": null, "transition_levels": [{"charges": "+1/0", "above_valence_band_eV": null, "below_conduction_band_eV": null}, {"charges": "0/-1", "above_valence_band_eV": null, "below_conduction_band_eV": null}], "formation_energy_with_fermi_level_at_valence_band_top_eV": {"+1": -0.52, "0": null, "-1": 6.51}, "formation_energy_with_fermi_level_in_mid_gap_eV": 1.73, "growth_for_these_energies": {"favours_the_defect": "most", "chemical_potentials_from_elements_at_0_K_eV": {"Tb": -8.36, "Ba": -5.61}, "in_equilibrium_with": ["solid BaTeO₃ from the Materials Project", "solid Tb₂TeO₆ (structure by analogy)"]}, "unpaired_electrons_outside_4f_shells": {"+1": 0, "0": 1, "-1": 0}}, "ground_state": {"method": "r²SCAN", "program": "our DFT code", "energy_above_hull_meV_per_atom": 0, "magnetic_order": "none"}, "notes_on_the_results": {"notes": ["Charges from +1 to −1 were calculated, in a supercell of 84 atoms whose images lie 10.2 Å apart. There, at one mean-value k-point, away from Γ, VASP relaxed ten defect structures with PBEsol, and then, with r²SCAN, the best at each charge that the defect held. A relaxation stops, often at its first step in the second functional, once it is predicted to gain under 4 meV more in the first or 8 meV in the second, and that gain is counted. One that runs out of steps may have up to 50 meV left. The size correction (after Kumagai and Oba) uses a static permittivity of 15.2 to 17.3 by axis. Of two sites it is on the one that is lowest at a charge of +1, by 0.03 eV in PBEsol. Its other charges were started only there, and on another site its levels may differ.", "Aligned by the mean electrostatic potential, HSE06's valence-band top lies 0.84 eV below r²SCAN's, and its conduction-band bottom 0.31 eV above r²SCAN's, whose gap is 3.34 eV with the supercell's settings. These values leave out spin–orbit coupling, which hardly changes the ground state's gap. Unless it is said below, a deep level stays put while those edges move, so its depth changes by that edge's shift.", "The formation energies and levels are from single points in our DFT code with r²SCAN, at the same k-point, on the structures that VASP relaxed: the perfect cell's and the defect's at charges of +1, 0 and −1, and also as the trapped electron distorts it. The elements' energies are our DFT code's too, as the chemical potentials are. The structures, the spins, the orbitals that decide which states count and the relaxation that follows a capture are VASP's. So are r²SCAN's own gap and band edges above. Our DFT code holds the 4f electrons of Tb in the core too, with an f projector that was set by agreement with VASP.", "The charges' crossing (+1/−1) lies 3.51 eV above the valence-band top.", "At a charge of +1, it has 12 O at 2.62 to 2.81 Å, where Ba had 12 O at 2.86 to 2.95 Å. At a charge of −1, it has 6 O at 2.13 to 2.53 Å, where Ba had 12 O at 2.86 to 2.95 Å (of which 6 O are now 3.18 to 3.58 Å away), and lies 0.6 Å off the site. At a charge of 0 the defect has the localised electron. 26% of its orbital is on one Te, with 66% in all on six O nearby. The Te's 6 bonds to O, of 1.86 to 2.06 Å, lengthen by between 0.04 and 0.29 Å. The Te moves 0.18 Å relative to those neighbours. Farther out, one Tb at 3.57 Å moves most, by 0.40 Å.", "The following capture's numbers are only for information, and aren't settled, since the energy of one of its two charges isn't. At a charge of 0 the defect can capture a hole from the valence-band top, which frees 3.26 eV. The atoms then move, by 6.7 amu^½ Å in mass-weighted distance, and give 1.62 eV to phonons, so the emission peaks at 1.64 eV. Of that relaxation, 0.35 eV is the correction for the cell's size, mostly for the ions' polarisation beyond it. The motion and its forces are only those within the cell. By the forces that set off that motion, the phonons' mean energy is 58 meV, and so the Huang–Rhys factor is 28. That makes the band 0.72 eV wide at half its height in the cold, and 0.80 eV at 300 K. The two states' parabolas cross 0.41 eV up, which is the classical barrier to capture without light. Any error in HSE06's gap passes into these energies.", "At a charge of 0 the electron is loosely trapped. In our tests such ones came out up to 1.1 eV deeper than in HSE06, so that charge's energy and levels aren't settled.", "These numbers aren't settled, and are only for information. The charges that came out stable are +1, 0 and −1. With the Fermi level at the valence-band top, the formation energy came out at 2.74 eV at a charge of 0. A localised carrier's energy is from an orbital of the distorted cell without it, and moves with its band edge from r²SCAN to HSE06. Counted from the valence-band top, the runs put the level (+1/0) at 3.26 eV and the level (0/−1) at 3.77 eV.", "O₂ is taken as no richer than at 1000 K and 1 bar, and all else is at 0 K. With the Fermi level less than 0.52 eV above the valence-band top its energy is below zero, so it would form until it had pushed the Fermi level back."]}, "run_times": {"this_property": ["Our DFT code, HSE06 single point with band energies (28 atoms, 32 k-points, bands at 1 k-point): 1.8 min on 16 vCPUs (AMD EPYC).", "Our DFT code, r²SCAN single point with band energies, 2 runs (28 atoms, 50 k-points): 19 s (bands at 4 k-points) and 66 s (bands at 13 k-points) on 4 vCPUs.", "Our DFT code, r²SCAN DFPT Γ-point phonons, permittivity and Born charges with their ground state (28 atoms, 32 k-points, further k-points of its own for the field's response): 91 s on 16 vCPUs (AMD EPYC).", "pydefect, finite-size charge corrections, 16 runs: 2 to 3 s each on 4 vCPUs (AMD EPYC), summing to 38 s.", "Our DFT code, r²SCAN single point, 4 runs (84 atoms, 1 k-point): from 24 s (charged cell) to 55 s (spin-polarised) on 16 vCPUs (Intel Xeon), summing to 2.7 min.", "Our DFT code, r²SCAN single point (84 atoms, 1 k-point): 53 s on 4 vCPUs (Intel Xeon).", "Its runs, timed or not, include those on the perfect crystal, and any on an element, but not those behind its hull of competing phases."]}}